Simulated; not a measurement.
{"title": "On MgCl₂(10-14), one Mg atom takes 2 OH in exchange for the surface's halide", "sort": "ligand exchange", "process": "A model of a step in thermal atomic layer etching. Materials and reagents are varied systematically, so this pair needn't be a known or workable etch.", "surface": "MgCl₂(10-14). The reacting atom is one of the top Mg atoms, chosen for its low coordination. It starts with 5 Cl as neighbours, of which no Cl is terminal.", "notation": "Each energy is that of its equation's right side less the left, so it's negative where energy is released. What isn't in square brackets is a gas.", "series": [{"series": "On chlorides, heavier halides and chlorinated surfaces, a metal atom takes 2 OH in exchange for the surface's halide", "what_changes": "the surface", "here": "MgCl₂(10-14)"}, {"series": "On the (10-14) face of a dichloride of the CdCl₂ type, a metal atom takes 2 OH in exchange for the surface's halide", "what_changes": "the compound", "here": "MgCl₂"}, {"series": "On MgCl₂(10-14), one Mg atom takes 2 of an anionic ligand in exchange for the surface's halide", "what_changes": "the ligand", "here": "OH"}, {"series": "On MgCl₂(10-14), one Mg atom takes one OH after another", "what_changes": "their number", "here": 2}, {"series": "On chlorides, heavier halides and chlorinated surfaces, a metal atom takes as many OH as its valence", "what_changes": "the surface", "here": "MgCl₂(10-14)"}], "method": {"slab": "The slab was cut from the crystal, at r²SCAN+rVV10's lattice, as a stoichiometric and nonpolar one whose ending the learned potential PET-MAD chose. Both its sides were relaxed in r²SCAN+rVV10 before its lowest atoms were held. For this record DFT relaxed all but the 18 held atoms of the slab's 72 (Mg₂₄Cl₄₈), in a periodic cell of 13.03 by 13.03 Å at 113° (1.56 nm²) that is 27.5 Å high.", "dft": "Plane-wave PAW DFT in our DFT code, with a cutoff of 570 eV (around which the plane waves fade out), the Γ point alone, Gaussian smearing of 0.02 eV and a dipole correction. Each gas is one molecule in a box, at the same cutoff. Structures were converged on r²SCAN+rVV10's own forces, to 0.03 eV/Å unless a doubt says otherwise, by our optimiser, in which a learned potential only chooses the next point. Each energy is then a single point with a search for lower electronic states, magnetic ones included. The values in HSE06-D3(BJ), rev-vdW-DF2, RPBE and ωB97M-V are such single points on r²SCAN+rVV10's structures, and not those methods' own minima or saddles. RPBE has no dispersion term, so can put a state that dispersion binds, as it does a large adsorbed molecule, far too high.", "search": "Each changed surface was searched with the potential PET-MAD-S 1.6, learned from r²SCAN without spin, with D3(BJ) added, in 192 to 480 relaxations from random starts, short hot dynamics, ligands placed anew and hops of anions. Only forms in which every ligand is whole and bonded to the reacting atom, and no other metal atom has moved by over 1.6 Å, were counted. Those counts include a deeper search, from new starts and with more moves of anions, for the surface with 2 OH on its Mg atom and 2 Cl fewer and the surface without its Mg atom and 2 Cl. The vacancy was also searched without the limit on moves, which gained 0.1 eV at most. Molecules' shapes and spins were searched with the learned potential OrbMol-v2. DFT relaxed the lowest one or few of each, and its own lowest is given. A lower form may exist.", "crystal": "The bulk crystal is MgCl₂ in the space group R-3m, relaxed in r²SCAN+rVV10, with a 7×7×7 mesh of k-points."}, "known_errors": ["This sort missed our check against the temperatures at which chlorosilanes and TiCl₄ begin to etch fluoride powders, which tests only an order. Over 17 cases, the energy of an atom's whole removal from one flat face in r²SCAN+rVV10 put 28 of 38 like pairs (74%) in the measured order, where the mark was 75% and chance gives 50%. Those cases rest on seven slabs, and no other ligand or sort of surface was tested.", "A search with twice the effort and another seed led DFT to a form of one of the changed surfaces over 0.1 eV lower in 11 of 46 repeated cases (by up to 1.33 eV). Those repeats were made without any deeper search. On halides, slabs with 1.5 to 2.1 times the atoms changed 12 cases' energies by 0.076 eV on average (2.1% of their mean size), and by at most 0.22. VASP, on the same structures and where it found the same total moments, changed 26 cases' energies by 0.035 eV on average (1.3% of their mean size), and by at most 0.18. A finer k-mesh changed 24 cases' energies by 0.007 eV on average (0.2% of their mean size), and by at most 0.08.", "With two or more ligands on the atom, one search alone can miss a far lower form. ", "Molecules and crystals passed our check of the changes between like cases, against measured or tabulated enthalpies, which include the vibrations that these energies lack. r²SCAN+rVV10's mean errors, with their shares of the enthalpies' mean size, were 0.17 eV (5%) for 19 sublimations of halides, 0.10 eV (9%) for 13 gaseous dimers and adducts, 0.31 eV (33%) for 9 gas reactions that each exchange two to four F for Cl (half of it from InF₃ alone) and 0.33 eV (35%) for 4 reactions that form gaseous acetylacetonates. In the first two groups its values mostly lie above the enthalpies. On r²SCAN+rVV10's structures the four shares were 4, 8, 50 and 52% in HSE06-D3(BJ); 11, 10, 39 and 46% in rev-vdW-DF2; 43, 42, 41 and 53% in RPBE; 4, 5, 35 and 24% in ωB97M-V.", "Energies are electronic ones, extrapolated to no smearing, with no zero-point, thermal or entropy terms and no spin–orbit coupling. They hold for this slab and coverage, and the slab's size wasn't varied for this case.", "These are differences between minima. No barrier was calculated, nor any decomposition of the ligands, and each gas is the one written molecule, though some would condense or form larger ones."], "values": [{"quantity": "energy to take up the last ligand from its acid", "definition": "[the surface with 1 OH on its Mg atom and 1 Cl fewer] + H₂O → [the surface with 2 OH on its Mg atom and 2 Cl fewer] + HCl", "eV": {"r²SCAN+rVV10": 0.16, "HSE06-D3(BJ)": 0.28, "rev-vdW-DF2": 0.13, "RPBE": 0.07, "ωB97M-V": 0.19}, "agreement": "The 4 methods with dispersion agree on the sign, and span 0.15 eV, or 94% of r²SCAN+rVV10's value. RPBE, without dispersion, has the same sign as r²SCAN+rVV10."}, {"quantity": "energy for the atom to leave with its ligands", "definition": "[the surface with 2 OH on its Mg atom and 2 Cl fewer] → [the surface without its Mg atom and 2 Cl] + Mg(OH)₂", "eV": {"r²SCAN+rVV10": 4.99, "HSE06-D3(BJ)": 4.92, "rev-vdW-DF2": 4.58, "RPBE": 3.68, "ωB97M-V": 4.9}, "agreement": "The 4 methods with dispersion agree on the sign, and span 0.41 eV, or 8% of r²SCAN+rVV10's value. RPBE, without dispersion, has the same sign as r²SCAN+rVV10."}, {"quantity": "energy for the atom to leave as its plain halide", "definition": "[the starting surface] → [the surface without its Mg atom and 2 Cl] + MgCl₂", "eV": {"r²SCAN+rVV10": 3.39, "HSE06-D3(BJ)": 3.48, "rev-vdW-DF2": 3.07, "RPBE": 1.98, "ωB97M-V": 3.39}, "agreement": "The 4 methods with dispersion agree on the sign, and span 0.41 eV, or 12% of r²SCAN+rVV10's value. RPBE, without dispersion, has the same sign as r²SCAN+rVV10."}, {"quantity": "energy of the whole removal from this site", "definition": "[the starting surface] + 2 H₂O → [the surface without its Mg atom and 2 Cl] + Mg(OH)₂ + 2 HCl", "eV": {"r²SCAN+rVV10": 5.15, "HSE06-D3(BJ)": 5.33, "rev-vdW-DF2": 4.7, "RPBE": 3.74, "ωB97M-V": 5.13}, "agreement": "The 4 methods with dispersion agree on the sign, and span 0.63 eV, or 12% of r²SCAN+rVV10's value. RPBE, without dispersion, has the same sign as r²SCAN+rVV10."}, {"quantity": "energy of the whole removal from the bulk crystal", "definition": "[one Mg atom's share of the bulk crystal] + 2 H₂O → Mg(OH)₂ + 2 HCl", "eV": {"r²SCAN+rVV10": 4.48, "HSE06-D3(BJ)": 4.64, "rev-vdW-DF2": 4.05, "RPBE": 3.28, "ωB97M-V": 4.44}, "agreement": "The 4 methods with dispersion agree on the sign, and span 0.59 eV, or 13% of r²SCAN+rVV10's value. RPBE, without dispersion, has the same sign as r²SCAN+rVV10."}], "notes": ["With 1 OH, 1 OH lies under the surface, and no way there was calculated. So that state's energy isn't that of binding on top.", "With 2 OH, 1 OH lies under the surface, and no way there was calculated. So that state's energy isn't that of binding on top."], "states": {"about": "All of these are r²SCAN+rVV10's, unless a key names another method. An atom's number is its place in the cell, and a bonded neighbour is any atom within about 1.3 times the sum of the covalent radii. A slab's gap and edges are those of the whole thin slab at its k-points, surface states and underside included, so they aren't the material's own. Where a molecule has no bound empty level, its LUMO is a state of its box. The dipole is the whole cell's, and is positive where its positive end is on top. Numbers differ from state to state. Positions are those of the reacting atom, its ligands and their bonded neighbours, or of the atoms around a vacancy, with the vacuum along +z.", "each": [{"state": "the starting surface", "formula": "Mg₂₄Cl₄₈", "bonded_neighbours_Å": {"Mg24": "Cl66 2.39, Cl61 2.39, Cl48 2.44, Cl58 2.56, Cl59 2.56"}, "bonds_that_tie_it_to_the_surface_Å": {"Mg24": [2.39, 2.39, 2.44, 2.56, 2.56]}, "bader_charges_e": {"Mg24": 1.74}, "gap_eV": {"r²SCAN+rVV10": 6.11, "HSE06-D3(BJ)": 6.69}, "band_edges_from_the_vacuum_eV": {"r²SCAN+rVV10": {"highest_filled": -7.84, "lowest_empty": -1.73}, "HSE06-D3(BJ)": {"highest_filled": -8.43, "lowest_empty": -1.74}}, "dipole_e_Å": 0.01, "positions_Å": "Mg24 9.83 1.74 13.87; Cl48 9.98 1.96 11.45; Cl58 9.31 4.24 13.98; Cl59 12.34 2.24 13.98; Cl61 10.53 -0.49 14.39; Cl66 7.51 1.51 14.39"}, {"state": "the surface with 1 OH on its Mg atom and 1 Cl fewer", "formula": "Mg₂₄HOCl₄₇", "other_starts_relaxed_by_dft_lie_higher_by_eV": [0.2, 0.24], "bonded_neighbours_Å": {"Mg24": "O72 2.05, Cl65 2.40, Cl60 2.40, Cl57 2.55, Cl58 2.55"}, "bonds_that_tie_it_to_the_surface_Å": {"Mg24": [2.4, 2.4, 2.55, 2.55]}, "ligands'_bonds_to_metal_atoms_Å": ["OH: O72–Mg17 2.10, O72–Mg20 2.10, O72–Mg24 2.05"], "rise_from_its_starting_place_Å": -0.27, "bader_charges_e": {"Mg24": 1.74, "O72": -1.48, "sum over the ligands": -0.88}, "gap_eV": {"r²SCAN+rVV10": 5.96, "HSE06-D3(BJ)": 6.57}, "dipole_e_Å": -0.06}, {"state": "the surface with 2 OH on its Mg atom and 2 Cl fewer", "formula": "Mg₂₄H₂O₂Cl₄₆", "other_starts_relaxed_by_dft_lie_higher_by_eV": [0.07, 0.23, 0.3], "bonded_neighbours_Å": {"Mg24": "O73 2.04, O71 2.14, Cl64 2.39, Cl59 2.45, Cl57 2.54"}, "bonds_that_tie_it_to_the_surface_Å": {"Mg24": [2.39, 2.45, 2.54]}, "ligands'_bonds_to_metal_atoms_Å": ["OH: O71–Mg17 2.06, O71–Mg23 2.13, O71–Mg24 2.14", "OH: O73–Mg17 2.09, O73–Mg20 2.09, O73–Mg24 2.04"], "rise_from_its_starting_place_Å": -0.32, "bader_charges_e": {"Mg24": 1.75, "O71": -1.47, "O73": -1.48, "sum over the ligands": -1.76}, "gap_eV": {"r²SCAN+rVV10": 5.84, "HSE06-D3(BJ)": 6.45}, "band_edges_from_the_vacuum_eV": {"r²SCAN+rVV10": {"highest_filled": -7.65, "lowest_empty": -1.8}, "HSE06-D3(BJ)": {"highest_filled": -8.24, "lowest_empty": -1.79}}, "dipole_e_Å": 0.04, "positions_Å": "Mg17 9.45 4.22 11.48; Mg20 12.30 2.45 11.47; Mg23 7.02 3.75 13.73; Mg24 9.81 1.92 13.55; Cl57 12.29 2.34 13.96; Cl59 10.46 -0.39 14.06; Cl64 7.56 1.50 14.23; O71 9.13 3.94 13.49; H72 9.59 4.61 14.01; O73 10.23 2.28 11.58; H74 9.88 1.65 10.93"}, {"state": "H₂O", "formula": "H₂O", "bonded_neighbours_Å": {"H1": "O2 0.96"}, "bader_charges_e": {"H1": 0.57, "O2": -1.14}}, {"state": "HCl", "formula": "HCl", "bonded_neighbours_Å": {"H1": "Cl2 1.28"}, "bader_charges_e": {"H1": 0.29, "Cl2": -0.29}}, {"state": "the surface without its Mg atom and 2 Cl", "formula": "Mg₂₃Cl₄₆", "bonded_neighbours_Å": {"Cl46": "Mg20 2.39, Mg17 2.39", "Cl63": "Mg23 2.30, Mg17 2.50", "Cl57": "Mg15 2.29, Mg20 2.50", "Mg17": "Cl46 2.39, Cl63 2.50, Cl49 2.51, Cl56 2.58, Cl44 2.59, Cl32 2.61", "Mg23": "Cl63 2.30, Cl62 2.34, Cl56 2.39, Cl54 2.40", "Mg15": "Cl57 2.29, Cl59 2.34, Cl47 2.39, Cl58 2.40", "Cl56": "Mg23 2.39, Mg14 2.50, Mg17 2.58", "Mg14": "Cl44 2.46, Cl31 2.47, Cl40 2.47, Cl56 2.50, Cl41 2.53, Cl54 2.54"}, "gap_eV": {"r²SCAN+rVV10": 5.61, "HSE06-D3(BJ)": 6.21}, "dipole_e_Å": 0.23, "positions_Å": "Mg14 6.40 6.47 11.41; Mg15 13.34 -0.01 13.90; Mg17 9.42 4.27 11.63; Mg23 6.79 4.21 13.86; Cl46 9.98 1.95 11.47; Cl56 6.86 4.01 11.48; Cl57 12.39 2.07 14.11; Cl63 9.07 4.16 14.10"}, {"state": "Mg(OH)₂", "formula": "MgH₂O₂", "bonded_neighbours_Å": {"Mg1": "O4 1.77, O2 1.77"}, "bader_charges_e": {"Mg1": 1.77, "O2": -1.47, "O4": -1.47}, "homo_lumo_gap_eV": {"r²SCAN+rVV10": 5.31, "HSE06-D3(BJ)": 6.05}, "positions_Å": "Mg1 8.51 8.03 8.01; O2 7.01 8.94 7.84; H3 6.38 9.50 7.40; O4 10.02 7.12 8.19; H5 10.63 6.52 8.61"}, {"state": "MgCl₂", "formula": "MgCl₂", "bonded_neighbours_Å": {"Mg1": "Cl3 2.17, Cl2 2.17"}, "bader_charges_e": {"Mg1": 1.7, "Cl3": -0.85}}]}, "run_times": ["r²SCAN+rVV10 relaxation in our DFT code, with the learned potential PET-MAD choosing the steps, 10 runs (69 to 74 atoms): 32 to 91 s each on 16 vCPUs (AMD EPYC, Intel Xeon).", "r²SCAN+rVV10 single point in our DFT code, with a search for lower electronic states, 10 runs (69 to 74 atoms): 41 to 110 s each on 16 vCPUs (AMD EPYC, AMD EPYC 9755, Intel Xeon, Intel Xeon 6975P-C).", "search for low forms with the learned potential PET-MAD and D3(BJ), 7 runs (69 to 74 atoms): 545 to 1,214 s each on 16 vCPUs (AMD EPYC, Intel Xeon).", "search for low forms with the learned potential PET-MAD and D3(BJ) (72 atoms): 711 s on 32 vCPUs (AMD EPYC).", "rev-vdW-DF2 single point in our DFT code, with a search for lower electronic states, 5 runs (69 to 74 atoms): 30 to 83 s each on 16 vCPUs (AMD EPYC, Intel Xeon).", "RPBE single point in our DFT code, with a search for lower electronic states, 5 runs (69 to 74 atoms): 20 to 67 s each on 16 vCPUs (AMD EPYC, AMD EPYC 9755, Intel Xeon Platinum 8259CL).", "HSE06-D3(BJ) single point in our DFT code, with a search for lower electronic states, 3 runs (69 to 72 atoms): 12 to 16 s each on one H200.", "ωB97M-V single point in our DFT code, with a search for lower electronic states, 3 runs (69 to 72 atoms): 26 to 29 s each on one H200.", "HSE06-D3(BJ) single point in our DFT code, with a search for lower electronic states, 2 runs (73 to 74 atoms): 13 to 15 s each on one H100.", "ωB97M-V single point in our DFT code, with a search for lower electronic states, 2 runs (73 to 74 atoms): 30 to 31 s each on one H100.", "search for a molecule's low forms with the learned potential OrbMol-v2, 4 runs (2 to 5 atoms): 8 to 19 s each on 8 vCPUs (AMD EPYC).", "r²SCAN+rVV10 relaxation of a molecule in our DFT code, with the learned potential OrbMol-v2 choosing the steps, 4 runs (2 to 5 atoms): 13 to 32 s each on 16 vCPUs (AMD EPYC).", "r²SCAN+rVV10 single point of a molecule in our DFT code, with a search for lower electronic states, 4 runs (2 to 5 atoms): 32 to 49 s each on 8 vCPUs (AMD EPYC, AMD EPYC 9755).", "rev-vdW-DF2 single point of a molecule in our DFT code, with a search for lower electronic states, 4 runs (2 to 5 atoms): 18 to 80 s each on 8 vCPUs (AMD EPYC, Intel Xeon).", "RPBE single point of a molecule in our DFT code, with a search for lower electronic states, 4 runs (2 to 5 atoms): 9 to 15 s each on 8 vCPUs (AMD EPYC, AMD EPYC 9755).", "HSE06-D3(BJ) single point of a molecule in our DFT code, with a search for lower electronic states, 4 runs (2 to 5 atoms): 17 to 74 s each on 8 vCPUs (AMD EPYC, Intel Xeon).", "ωB97M-V single point of a molecule in our DFT code, with a search for lower electronic states, 4 runs (2 to 5 atoms): 52 to 216 s each on 8 vCPUs (AMD EPYC, Intel Xeon).", "r²SCAN+rVV10 single point of the bulk crystal in our DFT code, with a search for lower electronic states (3 atoms): 4 s on 16 vCPUs (AMD EPYC).", "rev-vdW-DF2 single point of the bulk crystal in our DFT code, with a search for lower electronic states (3 atoms): 4 s on 16 vCPUs (AMD EPYC).", "RPBE single point of the bulk crystal in our DFT code, with a search for lower electronic states (3 atoms): 4 s on 16 vCPUs (AMD EPYC).", "HSE06-D3(BJ) single point of the bulk crystal in our DFT code, with a search for lower electronic states (3 atoms): 69 s on 16 vCPUs (AMD EPYC).", "ωB97M-V single point of the bulk crystal in our DFT code, with a search for lower electronic states (3 atoms): 16 s on one H200."]}